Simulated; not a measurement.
{"formula": "MgNiAl4O8", "space_group": "R3m", "property": "dielectric response", "method": {"name": "r²SCAN+U (U = 2.4 eV on Ni) finite displacements for the vibrations and the Born charges, by forces and Berry phases, and HSE06 perturbation theory for the electronic permittivity, at 0 K, in its magnetic order", "program": "dft", "known_error": "In our tests of this method on magnetic insulators in which HSE06 gave a value, most of them with a U, the electronic permittivity was typically 5% from the measured one (12 crystals, whose mean errors reached 10%), and the static one typically 7% (15, many measured at room temperature, whose mean errors reached 21%)."}, "notes": ["Perturbation theory here doesn't take r²SCAN with spin, so the electronic permittivity is HSE06's, on the same structure.", "The indices and the reflectance, at normal incidence, hold well below the gap and above the vibrations, and the polarisability is by Clausius and Mossotti's relation. A single permittivity is a mean over directions, and the single index and the reflectance follow from the mean electronic permittivity. The principal indices are listed lowest first, and the birefringence is their spread.", "Tensors have x along a and y in the plane of a and b, and a Born tensor is that of the atom at its site's listed position, with a row for each direction of the field. An element's sites are numbered in the structure's order.", "The listed frequencies are harmonic, at Γ and transverse, with each degenerate set given once. Stability away from Γ wasn't calculated.", "The static permittivity is for a cell that keeps its shape, so it leaves out any part from a piezoelectric strain.", "The remaining notes are on the crystal's structure and ground state.", "In our tests on oxides of divalent Mn or Ni, the gap in r²SCAN with a U was mostly too narrow, by up to 1.8 eV.", "r²SCAN+U can choose the wrong magnetic order, or give one to a crystal that really has none."], "structure": {"cell": {"a": 5.691, "c": 14.063}, "sites": [["Mg", "3a", 0, 0, 0], ["Ni", "3a", 0, 0, 0.3759], ["Al", "3a", 0, 0, 0.7565], ["Al", "9b", 0.1624, 0.8376, 0.2114], ["O", "3a", 0, 0, 0.1376], ["O", "3a", 0, 0, 0.6229], ["O", "9b", 0.1612, 0.8388, 0.4693], ["O", "9b", 0.1797, 0.8203, 0.9494]], "relaxed_in": "r²SCAN+U (U = 2.4 eV on Ni)", "starting_structure": "a calculated one from the Alexandria database"}, "values": {"static_permittivity": 8.41, "electronic_permittivity": 3.12, "ionic_permittivity": 5.29, "refractive_index": 1.77, "principal_refractive_indices": [1.756, 1.756, 1.786], "birefringence": 0.03, "reflectance_below_the_gap": 0.077, "electronic_polarisability_Å3_per_formula_unit": 13.0, "static_permittivity_tensor": [[8.4, 0, 0], [0, 8.4, 0], [0, 0, 8.43]], "electronic_permittivity_tensor": [[3.08, 0, 0], [0, 3.08, 0], [0, 0, 3.19]], "born_charges_e": [{"site": "Mg", "mean": 2.04, "tensor": [[2.06, 0, 0], [0, 2.06, 0], [0, 0, 1.99]]}, {"site": "Ni", "mean": 1.74, "tensor": [[1.57, 0, 0], [0, 1.57, 0], [0, 0, 2.09]]}, {"site": "Al1", "mean": 2.94, "tensor": [[2.95, 0, 0], [0, 2.95, 0], [0, 0, 2.91]]}, {"site": "Al2", "mean": 2.89, "tensor": [[3.07, -0.26, -0.19], [-0.26, 2.78, 0.11], [-0.21, 0.12, 2.82]]}, {"site": "O1", "mean": -1.91, "tensor": [[-1.89, 0, 0], [0, -1.89, 0], [0, 0, -1.95]]}, {"site": "O2", "mean": -2.01, "tensor": [[-1.85, 0, 0], [0, -1.85, 0], [0, 0, -2.31]]}, {"site": "O3", "mean": -1.97, "tensor": [[-2.1, 0.14, 0.12], [0.14, -1.94, -0.07], [0.05, -0.03, -1.88]]}, {"site": "O4", "mean": -1.85, "tensor": [[-1.86, 0.01, -0.04], [0.01, -1.85, 0.02], [-0.06, 0.03, -1.85]]}], "infrared_active_frequencies_cm-1": [203, 264, 294, 309, 316, 324, 380, 400, 442, 454, 484, 514, 542, 549, 601, 605, 617, 630, 641, 674, 711, 717, 778], "permittivity_that_each_adds": [0.08, 0.14, 0.32, 0.09, 0.0, 0.01, 0.02, 0.32, 0.9, 0.78, 1.35, 0.23, 0.04, 0.01, 0.01, 0.0, 0.11, 0.13, 0.54, 0.11, 0.07, 0.01, 0.0], "other_optical_frequencies_cm-1": [246, 375, 525], "highest_polar_longitudinal_frequency_cm-1": 847}, "ground_state": {"method": "r²SCAN+U", "program": "dft", "energy_above_hull_meV_per_atom": 36, "magnetic_order": "antiferromagnetic"}, "notes_on_the_results": {"notes": ["Of the 5.29 that the ions add to the mean permittivity, 1.35 comes from the vibration at 484 cm⁻¹ (kinetic energy 66% O and 29% Al), 0.90 from that at 442 cm⁻¹ (51% O, 30% Ni and 16% Al) and 0.78 from that at 454 cm⁻¹ (77% O and 18% Al). The lowest vibration that adds 0.1 or more is at 264 cm⁻¹ (46% Ni, 22% Mg, 17% Al and 16% O), and adds 0.14. The polar vibrations' mean frequency, weighted by what each adds and taken over inverse squares, is 444 cm⁻¹. That leaves out those under 264 cm⁻¹, which together add only 0.08.", "The lowest optical vibration's kinetic energy is 50% Ni, 33% Al and 15% O, and the highest one's 98% O.", "For comparison, the crystal was relaxed again and calculated wholly in PBEsol, with a U of 6.2 eV on Ni. Its volume there is 0.6% larger. Its gap on the k-mesh is then 3.65 eV. That gives a mean electronic permittivity of 3.41 and a static one of 8.91, with the lowest vibration at 196 cm⁻¹. That relaxation, and any run in PBEsol with phonons or Berry phases, count in this record's times, but not in its values."]}, "run_times": {"this_property": ["r²SCAN+U finite-difference Γ-point phonons with their ground state (28 atoms, 32 k-points, spin-polarised): 1.7 min on 16 vCPUs (AMD EPYC).", "r²SCAN+U single point with Berry-phase polarisation (28 atoms, 4×4×4 k-mesh, spin-polarised): 19 s on 4 vCPUs (Intel Xeon).", "r²SCAN+U single point with Berry-phase polarisation, 22 runs (28 atoms, 4×4×4 k-mesh, spin-polarised): 8 to 44 s each on 16 vCPUs, summing to 6.9 min.", "HSE06 single point (28 atoms, 16 k-points, spin-polarised): 14 s on 16 vCPUs (AMD EPYC).", "HSE06 DFPT permittivity and Born charges with their ground state (28 atoms, 16 k-points, further k-points of its own for the field's response, spin-polarised): 2.1 min on 32 vCPUs (Intel Xeon).", "PBEsol+U single point (28 atoms, 32 k-points, spin-polarised): 11 s on 4 vCPUs (Intel Xeon).", "PBEsol+U single point (28 atoms, 196 k-points, spin-polarised): 10 s on 16 vCPUs (AMD EPYC).", "PBEsol+U relaxation (28 atoms, 32 k-points, spin-polarised, 6 steps): 10 s on 16 vCPUs (Intel Xeon).", "PBEsol+U single point with band energies, 2 runs (28 atoms, 196 k-points, spin-polarised): 20 s (bands at 47 k-points) and 23 s (bands at 29 k-points) on 16 vCPUs.", "PBEsol+U DFPT Γ-point phonons, permittivity and Born charges with their ground state (28 atoms, 32 k-points, further k-points of its own for the field's response, spin-polarised): 1.9 min on 16 vCPUs (Intel Xeon).", "Together these used 4.3 vCPU-hours."]}}